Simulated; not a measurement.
{"formula": "Zn2Sn2SbP3", "space_group": "C2", "property": "surface energy and band edges", "of": {"face": "(0 0 1)", "termination": "half a plane of Sb, with Zn at 0.72 Å beneath it as cut"}, "method": {"name": "r²SCAN+rVV10 on a slab, with HSE06 for the band edges that are marked so", "program": "dft", "known_error": "In our tests on ten faces, ionisation energies were on average 0.4 eV off in HSE06 and 0.8 in r²SCAN, and up to 1.1 and 1.7 too low (MgO), and seven faces' affinities 0.3 and 0.4 eV off on average, and up to 0.9 and 1.2; the surface energy is untested."}, "notes": ["The cut leaves half of one plane on each side, and a face that ends in a whole plane can have very different values.", "The cut breaks 5.3 Zn–P (2.39 Å), 2.7 Sn–Sb (2.75 Å) and 2.7 Zn–Sb (2.61 Å) bonds per nm², for the two new faces together.", "The slab is bare and stoichiometric. A learned potential (PET-OMat) chose its cut and starting positions, from which r²SCAN+rVV10 relaxed it, with its middle held. A reconstruction may have been missed.", "The values leave out spin–orbit coupling.", "The remaining notes are on the crystal's structure and ground state.", "Without spin–orbit coupling, a narrow gap in r²SCAN+rVV10 of a compound of Sb, Te, Hg or Tl can be too wide as well as too narrow."], "caution": "Some of these results are doubtful; see the notes after them.", "values": {"surface_energy_J_per_m2": 0.84, "ionisation_energy_eV": 4.59, "electron_affinity_eV": 3.91, "ionisation_energy_hse06_eV": 4.72, "electron_affinity_hse06_eV": 3.66, "gap_at_face_eV": 0.68, "tensile_surface_stress_averaged_over_directions_N_per_m": 2.3, "outer_atoms_move_out_from_slab_middle_A": {"Sb": -0.08}}, "structure": {"cell": {"a": 12.957, "b": 5.784, "c": 5.799, "beta": 116.56}, "sites": [["Zn", "4c", 0.1353, 0, 0.8619], ["Sn", "4c", 0.1284, 0.5349, 0.3912], ["Sb", "2a", 0, 0.2332, 0], ["P", "2b", 0, 0.7947, 0.5], ["P", "4c", 0.25, 0.2703, 0.7678]], "relaxed_in": "r²SCAN+rVV10", "starting_structure": "a calculated one from the Open Quantum Materials Database", "slab": {"atoms": 64, "thickness_A": 20.7, "surface_cell": {"a": 5.78, "b": 12.96, "gamma": 90.0}}}, "ground_state": {"method": "r²SCAN+rVV10", "program": "dft", "energy_above_hull_meV_per_atom": 32, "magnetic_order": "none"}, "notes_on_the_results": {"notes": ["Relaxing moves Zn atoms by up to 1.3 Å, so the values are of a face that has rearranged, and may no longer end as it was cut.", "Another cut of this face gives 0.89 J/m², as the mean of its two sides.", "Another cut of this face gives 0.82 J/m², as the mean of its two sides."]}, "run_times": {"this_property": ["The learned potential PET-OMat, first guess at the structure, which DFT may not use (8 atoms): 10 s on 4 vCPUs (AMD EPYC).", "The learned potential PET-OMat, screening and relaxations of candidate slabs, 3 runs (at most 128 atoms): from 56 s (1 face) to 3.3 min (15 faces) on 16 vCPUs (Intel Xeon), summing to 5.2 min.", "r²SCAN+rVV10 single point, 31 runs: from 12 s (16 atoms, 90 k-points) to 4.1 min (32 atoms, 80 k-points, cell with vacuum) on 16 vCPUs, summing to 35 min.", "r²SCAN+rVV10 single point, 5 runs: from 25 s (8 atoms, 140 k-points) to 79 s (48 atoms, 15 k-points, cell with vacuum) on 4 vCPUs, summing to 4.0 min.", "r²SCAN+rVV10 relaxation in a fixed cell (24 atoms, 16 k-points, cell with vacuum, 8 steps): 3.0 min on 4 vCPUs (Intel Xeon 6975P-C).", "r²SCAN+rVV10 relaxation in a fixed cell (24 atoms, 42 k-points, cell with vacuum, 4 steps): 6 s on one H100 GPU.", "r²SCAN+rVV10 relaxation in a fixed cell, 10 runs (cell with vacuum): from 22 s (24 atoms, 16 k-points, 4 steps) to 7.4 min (64 atoms, 12 k-points, 10 steps) on 16 vCPUs, summing to 22 min.", "HSE06 single point with band energies (8 atoms, 75 k-points, bands at 3 k-points): 18 s on 16 vCPUs (AMD EPYC).", "r²SCAN+rVV10 single point with band energies, 2 runs (8 atoms, bands at 1 k-point): 14 s (75 k-points) and 21 s (5×5×5 k-mesh) on 4 vCPUs (Intel Xeon).", "r²SCAN+rVV10 single point with band energies, 3 runs (64 atoms, cell with vacuum): from 91 s (15 k-points, bands at 18 k-points) to 4.6 min (15 k-points, bands at 22 k-points) on 16 vCPUs, summing to 10 min.", "HSE06 single point, 5 runs (cell with vacuum): from 84 s (24 atoms, 12 k-points) to 4.5 min (48 atoms, 6 k-points) on 16 vCPUs (Intel Xeon), summing to 16 min.", "Together these used 24 vCPU-hours and 6 s of an H100.", "These runs were for 7 cuts of its faces together."]}}